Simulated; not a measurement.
{"material": "amorphous Nb₀.₈Zr₀.₂O₂.₄ on GaN", "family": "amorphous insulators on GaN and silicon carbide", "design": {"channel": "GaN", "host": "Nb", "guest": "Zr", "share": 0.2, "nitrogen": 0}, "what": "one periodic stack of amorphous Nb₀.₈Zr₀.₂O₂.₄ and GaN(0001), with two interfaces", "formula": "Ga120Nb24Zr6H18N120O81", "method": "Quenched from the melt with the learned potential PET-MAD, and partly relaxed in r²SCAN with the channel's inner planes held. The barriers use this stack's line-up, HSE06 edges for the channel, and dielectric-dependent PBE0 edges for the vibrating glass. The channel is two mirrored halves, whose backs are capped with hydrogen and face each other across a gap.", "check_against_measurements": {"summary": "Barriers for holes were compared with 18 photoemission values from three groups, mostly of simple oxides on GaN. A change of insulator within one group's values was 0.63 eV off, against 1.03 eV for predicting no change, but among the metal oxides alone it was hardly better than predicting no change. Barriers for electrons failed the same check (1.6 eV off, no better than no change), and oxynitrides, the interface's own dipole and the other properties are unchecked.", "properties": {"barrier for holes": {"bar": "missed, with an error in a change of 0.63 eV, where 0.5 was allowed and predicting no change gives 1.03", "least_change_taken_as_resolved": "0.65 eV"}}, "failed": {"barrier for electrons": "an error in a change of 1.63 eV, against a bar of 0.50 and 1.60 for predicting no change"}}, "known_limit": "Against 12 measured cases on GaN and SiC, ten of this method's conduction edges were within about 0.8 eV, as often high as low. MgO's was about 3 eV too low, and that of an oxide of Al and Ti 1.5 eV too high. So a change in the barrier for electrons between insulators was no better than predicting none.", "caveats": ["By our own rule, a cell is partly crystallised if its cations' strongest Bragg peak is over half a perfect crystal's. Glassy ones have 0.15 to 0.4 of it, and some lie between.", "The hybrid's gaps of these glasses can miss those of real films by about 2 eV either way. Silica's is 9.9 eV against a measured 8.9 (Afanas'ev and Stesmans, 2000), and MgO's barriers on GaN are 2.3 eV for holes and 0.1 for electrons, against a measured 1.2 and 2.8 (Supardan and colleagues, 2019)."], "quench_ps": 13.8, "partly_crystallised": false, "strongest_bragg_peak_of_the_cations": 0.325, "barriers_ev": {"electrons": 0.679, "holes": 1.288}, "r2scan_gap_at_one_k_point_ev": 2.285, "largest_force_left_ev_angstrom": 0.105, "structure_from_learned_potential": {"lattice_angstrom": [[9.567, 5.524, 0.0], [-9.567, 5.524, 0.0], [0.0, 0.0, 48.145]], "sites_fractional": [["Ga", 0.9977, 0.5052, 0.5831], ["Ga", 0.1678, 0.8367, 0.5822], ["Ga", 0.0018, 0.0036, 0.5837], ["Ga", 0.1697, 0.3362, 0.5837], ["Ga", 0.3307, 0.6667, 0.5827], ["Ga", 0.3302, 0.1686, 0.5835], ["Ga", 0.4996, 0.5059, 0.5827], ["Ga", 0.6665, 0.8356, 0.5817], ["Ga", 0.4995, 0.0066, 0.5826], ["Ga", 0.6673, 0.3376, 0.5817], ["Ga", 0.8301, 0.6687, 0.5829], ["Ga", 0.831, 0.169, 0.581], ["N", 0.1657, 0.6692, 0.5691], ["N", 0.3328, 0.0037, 0.569], ["N", 0.1654, 0.1694, 0.5692], ["N", 0.3315, 0.5017, 0.5688], ["N", 0.4981, 0.8371, 0.5705], ["N", 0.4976, 0.3362, 0.5704], ["N", 0.6666, 0.6694, 0.5684], ["N", 0.8353, 0.003, 0.5696], ["N", 0.6642, 0.1694, 0.568], ["N", 0.833, 0.5047, 0.5686], ["N", 0.9991, 0.8353, 0.5705], ["N", 0.0019, 0.3379, 0.5709], ["Ga", 0.1665, 0.6669, 0.5289], ["Ga", 0.3334, 0.0008, 0.5289], ["Ga", 0.1667, 0.1671, 0.5291], ["Ga", 0.333, 0.4999, 0.5288], ["Ga", 0.4995, 0.8338, 0.5293], ["Ga", 0.4993, 0.3335, 0.5294], ["Ga", 0.6667, 0.6665, 0.5286], ["Ga", 0.8342, 0.0002, 0.529], ["Ga", 0.6658, 0.1669, 0.5282], ["Ga", 0.8335, 0.5008, 0.5287], ["Ga", 0.9997, 0.8335, 0.5294], ["Ga", 0.0012, 0.3346, 0.5295], ["N", 0.0, 0.5, 0.5155], ["N", 0.1667, 0.8333, 0.5155], ["N", 0.0, 0.0, 0.5155], ["N", 0.1667, 0.3333, 0.5155], ["N", 0.3333, 0.6667, 0.5155], ["N", 0.3333, 0.1667, 0.5155], ["N", 0.5, 0.5, 0.5155], ["N", 0.6667, 0.8333, 0.5155], ["N", 0.5, 0.0, 0.5155], ["N", 0.6667, 0.3333, 0.5155], ["N", 0.8333, 0.6667, 0.5155], ["N", 0.8333, 0.1667, 0.5155], ["Ga", 0.0, 0.5, 0.4749], ["Ga", 0.1667, 0.8333, 0.4749], ["Ga", 0.0, 0.0, 0.4749], ["Ga", 0.1667, 0.3333, 0.4749], ["Ga", 0.3333, 0.6667, 0.4749], ["Ga", 0.3333, 0.1667, 0.4749], ["Ga", 0.5, 0.5, 0.4749], ["Ga", 0.6667, 0.8333, 0.4749], ["Ga", 0.5, 0.0, 0.4749], ["Ga", 0.6667, 0.3333, 0.4749], ["Ga", 0.8333, 0.6667, 0.4749], ["Ga", 0.8333, 0.1667, 0.4749], ["N", 0.1667, 0.6667, 0.4616], ["N", 0.3333, 1.0, 0.4616], ["N", 0.1667, 0.1667, 0.4616], ["N", 0.3333, 0.5, 0.4616], ["N", 0.5, 0.8333, 0.4616], ["N", 0.5, 0.3333, 0.4616], ["N", 0.6667, 0.6667, 0.4616], ["N", 0.8333, 1.0, 0.4616], ["N", 0.6667, 0.1667, 0.4616], ["N", 0.8333, 0.5, 0.4616], ["N", 0.0, 0.8333, 0.4616], ["N", 1.0, 0.3333, 0.4616], ["Ga", 0.1667, 0.6667, 0.4209], ["Ga", 0.3333, 1.0, 0.4209], ["Ga", 0.1667, 0.1667, 0.4209], ["Ga", 0.3333, 0.5, 0.4209], ["Ga", 0.5, 0.8333, 0.4209], ["Ga", 0.5, 0.3333, 0.4209], ["Ga", 0.6667, 0.6667, 0.4209], ["Ga", 0.8333, 1.0, 0.4209], ["Ga", 0.6667, 0.1667, 0.4209], ["Ga", 0.8333, 0.5, 0.4209], ["Ga", 0.0, 0.8333, 0.4209], ["Ga", 1.0, 0.3333, 0.4209], ["N", 0.0, 0.5, 0.4076], ["N", 0.1667, 0.8333, 0.4076], ["N", 0.0, 0.0, 0.4076], ["N", 0.1667, 0.3333, 0.4076], ["N", 0.3333, 0.6667, 0.4076], ["N", 0.3333, 0.1667, 0.4076], ["N", 0.5, 0.5, 0.4076], ["N", 0.6667, 0.8333, 0.4076], ["N", 0.5, 0.0, 0.4076], ["N", 0.6667, 0.3333, 0.4076], ["N", 0.8333, 0.6667, 0.4076], ["N", 0.8333, 0.1667, 0.4076], ["Ga", 0.0, 0.5, 0.367], ["Ga", 0.1667, 0.8333, 0.367], ["Ga", 0.0, 0.0, 0.367], ["Ga", 0.1667, 0.3333, 0.367], ["Ga", 0.3333, 0.6667, 0.367], ["Ga", 0.3333, 0.1667, 0.367], ["Ga", 0.5, 0.5, 0.367], ["Ga", 0.6667, 0.8333, 0.367], ["Ga", 0.5, 0.0, 0.367], ["Ga", 0.6667, 0.3333, 0.367], ["Ga", 0.8333, 0.6667, 0.367], ["Ga", 0.8333, 0.1667, 0.367], ["N", 0.1667, 0.6667, 0.3537], ["N", 0.3333, 1.0, 0.3537], ["N", 0.1667, 0.1667, 0.3537], ["N", 0.3333, 0.5, 0.3537], ["N", 0.5, 0.8333, 0.3537], ["N", 0.5, 0.3333, 0.3537], ["N", 0.6667, 0.6667, 0.3537], ["N", 0.8333, 1.0, 0.3537], ["N", 0.6667, 0.1667, 0.3537], ["N", 0.8333, 0.5, 0.3537], ["N", 0.0, 0.8333, 0.3537], ["N", 1.0, 0.3333, 0.3537], ["H", 0.3333, 1.0, 0.3325], ["H", 0.1667, 0.1667, 0.3325], ["H", 0.3333, 0.5, 0.3325], ["H", 0.5, 0.8333, 0.3325], ["H", 0.6667, 0.6667, 0.3325], ["H", 0.6667, 0.1667, 0.3325], ["H", 0.8333, 0.5, 0.3325], ["H", 0.0, 0.8333, 0.3325], ["H", 1.0, 0.3333, 0.3325], ["Ga", 0.005, 0.5055, 0.0011], ["Ga", 0.1602, 0.8322, 0.0013], ["Ga", 0.0002, 0.0002, 0.9999], ["Ga", 0.1671, 0.3302, 0.9987], ["Ga", 0.3334, 0.6649, 0.0008], ["Ga", 0.33, 0.1611, 0.9992], ["Ga", 0.5015, 0.4961, 0.0006], ["Ga", 0.6646, 0.8315, 0.9998], ["Ga", 0.4924, 0.9948, 0.0004], ["Ga", 0.6717, 0.3392, 0.9983], ["Ga", 0.8307, 0.6702, 0.0029], ["Ga", 0.8352, 0.1686, 0.9999], ["N", 0.1692, 0.67, 0.014], ["N", 0.3287, 0.9973, 0.0143], ["N", 0.167, 0.166, 0.0134], ["N", 0.3336, 0.4962, 0.0127], ["N", 0.4989, 0.8323, 0.0134], ["N", 0.4998, 0.3262, 0.0128], ["N", 0.6613, 0.6659, 0.0146], ["N", 0.832, 0.0007, 0.0125], ["N", 0.6644, 0.1662, 0.0113], ["N", 0.8355, 0.5027, 0.0137], ["N", 0.9973, 0.8353, 0.015], ["N", 0.0027, 0.3352, 0.0131], ["Ga", 0.1672, 0.6675, 0.0543], ["Ga", 0.3326, 0.0001, 0.0542], ["Ga", 0.1671, 0.1666, 0.0536], ["Ga", 0.3332, 0.4988, 0.0535], ["Ga", 0.5, 0.8332, 0.0538], ["Ga", 0.4999, 0.3315, 0.0535], ["Ga", 0.6655, 0.6667, 0.0545], ["Ga", 0.8334, 1.0, 0.0535], ["Ga", 0.6662, 0.1669, 0.0531], ["Ga", 0.8334, 0.4999, 0.0541], ["Ga", 0.0002, 0.8343, 0.0547], ["Ga", 0.0011, 0.3335, 0.0537], ["N", 0.0, 0.5, 0.0672], ["N", 0.1667, 0.8333, 0.0672], ["N", 0.0, 0.0, 0.0672], ["N", 0.1667, 0.3333, 0.0672], ["N", 0.3333, 0.6667, 0.0672], ["N", 0.3333, 0.1667, 0.0672], ["N", 0.5, 0.5, 0.0672], ["N", 0.6667, 0.8333, 0.0672], ["N", 0.5, 0.0, 0.0672], ["N", 0.6667, 0.3333, 0.0672], ["N", 0.8333, 0.6667, 0.0672], ["N", 0.8333, 0.1667, 0.0672], ["Ga", 0.0, 0.5, 0.1079], ["Ga", 0.1667, 0.8333, 0.1079], ["Ga", 0.0, 0.0, 0.1079], ["Ga", 0.1667, 0.3333, 0.1079], ["Ga", 0.3333, 0.6667, 0.1079], ["Ga", 0.3333, 0.1667, 0.1079], ["Ga", 0.5, 0.5, 0.1079], ["Ga", 0.6667, 0.8333, 0.1079], ["Ga", 0.5, 0.0, 0.1079], ["Ga", 0.6667, 0.3333, 0.1079], ["Ga", 0.8333, 0.6667, 0.1079], ["Ga", 0.8333, 0.1667, 0.1079], ["N", 0.1667, 0.6667, 0.1212], ["N", 0.3333, 1.0, 0.1212], ["N", 0.1667, 0.1667, 0.1212], ["N", 0.3333, 0.5, 0.1212], ["N", 0.5, 0.8333, 0.1212], ["N", 0.5, 0.3333, 0.1212], ["N", 0.6667, 0.6667, 0.1212], ["N", 0.8333, 1.0, 0.1212], ["N", 0.6667, 0.1667, 0.1212], ["N", 0.8333, 0.5, 0.1212], ["N", 0.0, 0.8333, 0.1212], ["N", 1.0, 0.3333, 0.1212], ["Ga", 0.1667, 0.6667, 0.1618], ["Ga", 0.3333, 1.0, 0.1618], ["Ga", 0.1667, 0.1667, 0.1618], ["Ga", 0.3333, 0.5, 0.1618], ["Ga", 0.5, 0.8333, 0.1618], ["Ga", 0.5, 0.3333, 0.1618], ["Ga", 0.6667, 0.6667, 0.1618], ["Ga", 0.8333, 1.0, 0.1618], ["Ga", 0.6667, 0.1667, 0.1618], ["Ga", 0.8333, 0.5, 0.1618], ["Ga", 0.0, 0.8333, 0.1618], ["Ga", 1.0, 0.3333, 0.1618], ["N", 0.0, 0.5, 0.1751], ["N", 0.1667, 0.8333, 0.1751], ["N", 0.0, 0.0, 0.1751], ["N", 0.1667, 0.3333, 0.1751], ["N", 0.3333, 0.6667, 0.1751], ["N", 0.3333, 0.1667, 0.1751], ["N", 0.5, 0.5, 0.1751], ["N", 0.6667, 0.8333, 0.1751], ["N", 0.5, 0.0, 0.1751], ["N", 0.6667, 0.3333, 0.1751], ["N", 0.8333, 0.6667, 0.1751], ["N", 0.8333, 0.1667, 0.1751], ["Ga", 0.0, 0.5, 0.2158], ["Ga", 0.1667, 0.8333, 0.2158], ["Ga", 0.0, 0.0, 0.2158], ["Ga", 0.1667, 0.3333, 0.2158], ["Ga", 0.3333, 0.6667, 0.2158], ["Ga", 0.3333, 0.1667, 0.2158], ["Ga", 0.5, 0.5, 0.2158], ["Ga", 0.6667, 0.8333, 0.2158], ["Ga", 0.5, 0.0, 0.2158], ["Ga", 0.6667, 0.3333, 0.2158], ["Ga", 0.8333, 0.6667, 0.2158], ["Ga", 0.8333, 0.1667, 0.2158], ["N", 0.1667, 0.6667, 0.2291], ["N", 0.3333, 1.0, 0.2291], ["N", 0.1667, 0.1667, 0.2291], ["N", 0.3333, 0.5, 0.2291], ["N", 0.5, 0.8333, 0.2291], ["N", 0.5, 0.3333, 0.2291], ["N", 0.6667, 0.6667, 0.2291], ["N", 0.8333, 1.0, 0.2291], ["N", 0.6667, 0.1667, 0.2291], ["N", 0.8333, 0.5, 0.2291], ["N", 0.0, 0.8333, 0.2291], ["N", 1.0, 0.3333, 0.2291], ["H", 0.3333, 1.0, 0.2503], ["H", 0.1667, 0.1667, 0.2503], ["H", 0.3333, 0.5, 0.2503], ["H", 0.5, 0.8333, 0.2503], ["H", 0.6667, 0.6667, 0.2503], ["H", 0.6667, 0.1667, 0.2503], ["H", 0.8333, 0.5, 0.2503], ["H", 0.0, 0.8333, 0.2503], ["H", 1.0, 0.3333, 0.2503], ["O", 0.6602, 0.5164, 0.6622], ["O", 0.8551, 0.2091, 0.9617], ["Nb", 0.431, 0.0131, 0.8376], ["O", 0.8334, 0.4127, 0.7508], ["Nb", 0.133, 0.1622, 0.6474], ["O", 0.3003, 0.8534, 0.6673], ["Zr", 0.8523, 0.0567, 0.6835], ["O", 0.6013, 0.6317, 0.9209], ["O", 0.8513, 0.8781, 0.9188], ["Nb", 0.8705, 0.3517, 0.9402], ["Nb", 0.6263, 0.0901, 0.8913], ["Nb", 0.8238, 0.5103, 0.6466], ["O", 0.8598, 0.88, 0.7815], ["O", 0.2087, 0.0426, 0.6689], ["O", 0.6125, 0.7946, 0.8814], ["O", 0.8634, 0.2169, 0.7104], ["O", 0.7435, 0.6783, 0.7409], ["Nb", 0.4535, 0.1446, 0.7647], ["O", 0.5116, 0.3323, 0.7644], ["O", 0.4338, 0.0852, 0.9105], ["O", 0.5412, 0.4721, 0.9647], ["O", 0.3643, 0.6316, 0.8478], ["O", 0.3702, 0.2268, 0.7105], ["O", 0.7347, 0.3893, 0.96], ["Zr", 0.9697, 0.1481, 0.8643], ["O", 0.5043, 0.6489, 0.666], ["O", 0.7374, 0.5721, 0.7919], ["O", 0.8761, 0.6383, 0.9201], ["O", 0.4973, 0.0417, 0.6214], ["O", 0.0316, 0.0229, 0.6218], ["O", 0.4295, 0.963, 0.9639], ["O", 0.6548, 0.7528, 0.8269], ["O", 0.1382, 0.0579, 0.8047], ["O", 0.3047, 0.1423, 0.6213], ["Nb", 0.3099, 0.4804, 0.873], ["O", 0.1327, 0.9664, 0.9201], ["O", 0.1621, 0.2961, 0.9607], ["Nb", 0.129, 0.9682, 0.8364], ["O", 0.4978, 0.5439, 0.6196], ["O", 0.3466, 0.3521, 0.6655], ["O", 0.6082, 0.964, 0.919], ["O", 0.5944, 0.3866, 0.9096], ["O", 0.0089, 0.86, 0.718], ["O", 0.1985, 0.8444, 0.6204], ["Nb", 0.0378, 0.1563, 0.7863], ["O", 0.7442, 0.2574, 0.9105], ["O", 0.6923, 0.3497, 0.6193], ["Zr", 0.1708, 0.0606, 0.7156], ["O", 0.9533, 0.7848, 0.8298], ["O", 0.0251, 0.516, 0.9626], ["O", 0.2985, 0.6354, 0.6204], ["O", 0.1764, 0.322, 0.7848], ["O", 0.2048, 0.3351, 0.6222], ["O", 0.8067, 0.6586, 0.6216], ["O", 0.0252, 0.4427, 0.9155], ["O", 0.0038, 0.9987, 0.9616], ["O", 0.0682, 0.1261, 0.6914], ["Nb", 0.1286, 0.1566, 0.9344], ["O", 0.2849, 0.0296, 0.7496], ["O", 0.1215, 0.8255, 0.9633], ["Nb", 0.6754, 0.1762, 0.6433], ["O", 0.5979, 0.1267, 0.7468], ["O", 0.5601, 0.1773, 0.8622], ["Nb", 0.6792, 0.7087, 0.646], ["O", 0.2851, 0.2454, 0.9096], ["Nb", 0.7991, 0.2318, 0.7435], ["Nb", 0.3093, 0.9747, 0.9391], ["O", 0.8822, 0.179, 0.7701], ["Nb", 0.3447, 0.5147, 0.6465], ["Nb", 0.5351, 0.8009, 0.8483], ["O", 0.0517, 0.0682, 0.7493], ["O", 0.46, 0.1105, 0.8024], ["Nb", 0.6709, 0.521, 0.9364], ["O", 0.6503, 0.8304, 0.9619], ["O", 0.7878, 0.1618, 0.6177], ["Nb", 0.4974, 0.3304, 0.6835], ["O", 0.6784, 0.0537, 0.669], ["O", 0.7857, 0.3444, 0.6655], ["O", 0.1349, 0.3474, 0.8634], ["O", 0.3042, 0.5528, 0.9078], ["O", 0.4332, 0.4189, 0.8667], ["O", 0.6769, 0.8275, 0.6194], ["O", 0.3094, 0.1037, 0.854], ["Zr", 0.4313, 0.2481, 0.8852], ["O", 0.8222, 0.698, 0.9657], ["O", 0.2429, 0.8757, 0.8324], ["Zr", 0.1613, 0.6675, 0.6486], ["Nb", 0.876, 0.8703, 0.7396], ["O", 0.2123, 0.5353, 0.6674], ["Nb", 0.7973, 0.74, 0.8082], ["Zr", 0.6982, 0.4854, 0.75], ["O", 0.3095, 0.636, 0.9632], ["Nb", 0.1931, 0.5977, 0.9331], ["O", 0.2346, 0.7719, 0.9218], ["O", 0.9902, 0.5385, 0.6206], ["O", 0.9595, 0.1414, 0.8231], ["O", 0.0343, 0.0108, 0.8635], ["O", 0.4671, 0.9179, 0.8698], ["O", 0.3022, 0.1196, 0.9609], ["Nb", 0.3235, 0.0026, 0.6451], ["O", 0.7955, 0.8512, 0.6694], ["O", 0.9771, 0.1808, 0.6522], ["O", 0.7648, 0.086, 0.87], ["O", 0.6316, 0.4152, 0.7116], ["Nb", 0.6673, 0.8253, 0.9237], ["O", 0.7887, 0.9487, 0.7217], ["O", 0.9788, 0.63, 0.6676], ["Nb", 0.9684, 0.8118, 0.938], ["O", 0.0075, 0.1621, 0.9097], ["O", 0.4997, 0.1808, 0.6646], ["O", 0.5312, 0.9276, 0.8209]]}, "structure_after_r2scan": {"lattice_angstrom": [[9.567, 5.524, 0.0], [-9.567, 5.524, 0.0], [0.0, 0.0, 48.145]], "sites_fractional": [["Ga", 0.9978, 0.5036, 0.5829], ["Ga", 0.1683, 0.8351, 0.582], ["Ga", 0.0027, 0.0026, 0.5839], ["Ga", 0.1698, 0.3344, 0.5835], ["Ga", 0.3306, 0.6646, 0.5826], ["Ga", 0.3308, 0.167, 0.5832], ["Ga", 0.4998, 0.5046, 0.5823], ["Ga", 0.6668, 0.8341, 0.5818], ["Ga", 0.5003, 0.0051, 0.5826], ["Ga", 0.6677, 0.336, 0.582], ["Ga", 0.8299, 0.6667, 0.583], ["Ga", 0.8317, 0.1681, 0.5811], ["N", 0.1659, 0.6677, 0.5691], ["N", 0.3337, 0.0022, 0.569], ["N", 0.166, 0.168, 0.5692], ["N", 0.3317, 0.5002, 0.5687], ["N", 0.4984, 0.8355, 0.5706], ["N", 0.4985, 0.335, 0.5704], ["N", 0.6671, 0.6684, 0.5684], ["N", 0.8358, 0.0018, 0.5698], ["N", 0.6649, 0.1683, 0.5682], ["N", 0.8329, 0.5032, 0.5688], ["N", 0.9992, 0.834, 0.5707], ["N", 0.0022, 0.3368, 0.5708], ["Ga", 0.1666, 0.6667, 0.5289], ["Ga", 0.3336, 0.0006, 0.5288], ["Ga", 0.1666, 0.167, 0.5291], ["Ga", 0.3329, 0.4997, 0.5288], ["Ga", 0.4995, 0.8337, 0.5293], ["Ga", 0.4995, 0.3335, 0.5294], ["Ga", 0.6669, 0.6665, 0.5286], ["Ga", 0.8343, 0.0001, 0.5291], ["Ga", 0.6659, 0.1668, 0.5284], ["Ga", 0.8334, 0.5007, 0.5287], ["Ga", 0.9996, 0.8333, 0.5295], ["Ga", 0.0012, 0.3345, 0.5294], ["N", 0.0, 0.5, 0.5155], ["N", 0.1667, 0.8333, 0.5155], ["N", 0.0, 0.0, 0.5155], ["N", 0.1667, 0.3333, 0.5155], ["N", 0.3333, 0.6667, 0.5155], ["N", 0.3333, 0.1667, 0.5155], ["N", 0.5, 0.5, 0.5155], ["N", 0.6667, 0.8333, 0.5155], ["N", 0.5, 0.0, 0.5155], ["N", 0.6667, 0.3333, 0.5155], ["N", 0.8333, 0.6667, 0.5155], ["N", 0.8333, 0.1667, 0.5155], ["Ga", 0.0, 0.5, 0.4749], ["Ga", 0.1667, 0.8333, 0.4749], ["Ga", 0.0, 0.0, 0.4749], ["Ga", 0.1667, 0.3333, 0.4749], ["Ga", 0.3333, 0.6667, 0.4749], ["Ga", 0.3333, 0.1667, 0.4749], ["Ga", 0.5, 0.5, 0.4749], ["Ga", 0.6667, 0.8333, 0.4749], ["Ga", 0.5, 0.0, 0.4749], ["Ga", 0.6667, 0.3333, 0.4749], ["Ga", 0.8333, 0.6667, 0.4749], ["Ga", 0.8333, 0.1667, 0.4749], ["N", 0.1667, 0.6667, 0.4616], ["N", 0.3333, 1.0, 0.4616], ["N", 0.1667, 0.1667, 0.4616], ["N", 0.3333, 0.5, 0.4616], ["N", 0.5, 0.8333, 0.4616], ["N", 0.5, 0.3333, 0.4616], ["N", 0.6667, 0.6667, 0.4616], ["N", 0.8333, 1.0, 0.4616], ["N", 0.6667, 0.1667, 0.4616], ["N", 0.8333, 0.5, 0.4616], ["N", 0.0, 0.8333, 0.4616], ["N", 1.0, 0.3333, 0.4616], ["Ga", 0.1667, 0.6667, 0.4209], ["Ga", 0.3333, 1.0, 0.4209], ["Ga", 0.1667, 0.1667, 0.4209], ["Ga", 0.3333, 0.5, 0.4209], ["Ga", 0.5, 0.8333, 0.4209], ["Ga", 0.5, 0.3333, 0.4209], ["Ga", 0.6667, 0.6667, 0.4209], ["Ga", 0.8333, 1.0, 0.4209], ["Ga", 0.6667, 0.1667, 0.4209], ["Ga", 0.8333, 0.5, 0.4209], ["Ga", 0.0, 0.8333, 0.4209], ["Ga", 1.0, 0.3333, 0.4209], ["N", 0.0, 0.5, 0.4076], ["N", 0.1667, 0.8333, 0.4076], ["N", 0.0, 0.0, 0.4076], ["N", 0.1667, 0.3333, 0.4076], ["N", 0.3333, 0.6667, 0.4076], ["N", 0.3333, 0.1667, 0.4076], ["N", 0.5, 0.5, 0.4076], ["N", 0.6667, 0.8333, 0.4076], ["N", 0.5, 0.0, 0.4076], ["N", 0.6667, 0.3333, 0.4076], ["N", 0.8333, 0.6667, 0.4076], ["N", 0.8333, 0.1667, 0.4076], ["Ga", 0.0, 0.5, 0.367], ["Ga", 0.1667, 0.8333, 0.367], ["Ga", 0.0, 0.0, 0.367], ["Ga", 0.1667, 0.3333, 0.367], ["Ga", 0.3333, 0.6667, 0.367], ["Ga", 0.3333, 0.1667, 0.367], ["Ga", 0.5, 0.5, 0.367], ["Ga", 0.6667, 0.8333, 0.367], ["Ga", 0.5, 0.0, 0.367], ["Ga", 0.6667, 0.3333, 0.367], ["Ga", 0.8333, 0.6667, 0.367], ["Ga", 0.8333, 0.1667, 0.367], ["N", 0.1667, 0.6667, 0.3537], ["N", 0.3333, 1.0, 0.3537], ["N", 0.1667, 0.1667, 0.3537], ["N", 0.3333, 0.5, 0.3537], ["N", 0.5, 0.8333, 0.3537], ["N", 0.5, 0.3333, 0.3537], ["N", 0.6667, 0.6667, 0.3537], ["N", 0.8333, 1.0, 0.3537], ["N", 0.6667, 0.1667, 0.3537], ["N", 0.8333, 0.5, 0.3537], ["N", 0.0, 0.8333, 0.3537], ["N", 1.0, 0.3333, 0.3537], ["H", 0.3333, 1.0, 0.3325], ["H", 0.1667, 0.1667, 0.3325], ["H", 0.3333, 0.5, 0.3325], ["H", 0.5, 0.8333, 0.3325], ["H", 0.6667, 0.6667, 0.3325], ["H", 0.6667, 0.1667, 0.3325], ["H", 0.8333, 0.5, 0.3325], ["H", 0.0, 0.8333, 0.3325], ["H", 1.0, 0.3333, 0.3325], ["Ga", 0.0061, 0.5037, 0.001], ["Ga", 0.1617, 0.8306, 0.0015], ["Ga", 0.0014, 0.9988, 0.9999], ["Ga", 0.1688, 0.3289, 0.9988], ["Ga", 0.334, 0.6638, 0.0012], ["Ga", 0.3314, 0.1598, 0.9983], ["Ga", 0.5036, 0.4956, 0.0002], ["Ga", 0.6654, 0.8295, 0.9995], ["Ga", 0.4943, 0.9943, 0.0006], ["Ga", 0.6732, 0.3382, 0.9984], ["Ga", 0.8324, 0.669, 0.0029], ["Ga", 0.8366, 0.1675, 0.9999], ["N", 0.1696, 0.6684, 0.0143], ["N", 0.33, 0.9967, 0.0141], ["N", 0.1687, 0.1645, 0.0132], ["N", 0.3354, 0.4951, 0.0126], ["N", 0.5006, 0.8315, 0.0133], ["N", 0.5009, 0.3253, 0.0125], ["N", 0.6633, 0.6648, 0.0145], ["N", 0.833, 0.9991, 0.0123], ["N", 0.6661, 0.1657, 0.0113], ["N", 0.8369, 0.5016, 0.0136], ["N", 0.999, 0.8345, 0.015], ["N", 0.0043, 0.3338, 0.0131], ["Ga", 0.1671, 0.6672, 0.0544], ["Ga", 0.3327, 0.0002, 0.0541], ["Ga", 0.1674, 0.1665, 0.0535], ["Ga", 0.3335, 0.4986, 0.0535], ["Ga", 0.5003, 0.8332, 0.0539], ["Ga", 0.4998, 0.3314, 0.0533], ["Ga", 0.6656, 0.6665, 0.0544], ["Ga", 0.8334, 0.9997, 0.0534], ["Ga", 0.6665, 0.1669, 0.0531], ["Ga", 0.8336, 0.4999, 0.0541], ["Ga", 0.0002, 0.8341, 0.0547], ["Ga", 0.0013, 0.3335, 0.0537], ["N", 0.0, 0.5, 0.0672], ["N", 0.1667, 0.8333, 0.0672], ["N", 0.0, 0.0, 0.0672], ["N", 0.1667, 0.3333, 0.0672], ["N", 0.3333, 0.6667, 0.0672], ["N", 0.3333, 0.1667, 0.0672], ["N", 0.5, 0.5, 0.0672], ["N", 0.6667, 0.8333, 0.0672], ["N", 0.5, 0.0, 0.0672], ["N", 0.6667, 0.3333, 0.0672], ["N", 0.8333, 0.6667, 0.0672], ["N", 0.8333, 0.1667, 0.0672], ["Ga", 0.0, 0.5, 0.1079], ["Ga", 0.1667, 0.8333, 0.1079], ["Ga", 0.0, 0.0, 0.1079], ["Ga", 0.1667, 0.3333, 0.1079], ["Ga", 0.3333, 0.6667, 0.1079], ["Ga", 0.3333, 0.1667, 0.1079], ["Ga", 0.5, 0.5, 0.1079], ["Ga", 0.6667, 0.8333, 0.1079], ["Ga", 0.5, 0.0, 0.1079], ["Ga", 0.6667, 0.3333, 0.1079], ["Ga", 0.8333, 0.6667, 0.1079], ["Ga", 0.8333, 0.1667, 0.1079], ["N", 0.1667, 0.6667, 0.1212], ["N", 0.3333, 1.0, 0.1212], ["N", 0.1667, 0.1667, 0.1212], ["N", 0.3333, 0.5, 0.1212], ["N", 0.5, 0.8333, 0.1212], ["N", 0.5, 0.3333, 0.1212], ["N", 0.6667, 0.6667, 0.1212], ["N", 0.8333, 1.0, 0.1212], ["N", 0.6667, 0.1667, 0.1212], ["N", 0.8333, 0.5, 0.1212], ["N", 0.0, 0.8333, 0.1212], ["N", 1.0, 0.3333, 0.1212], ["Ga", 0.1667, 0.6667, 0.1618], ["Ga", 0.3333, 1.0, 0.1618], ["Ga", 0.1667, 0.1667, 0.1618], ["Ga", 0.3333, 0.5, 0.1618], ["Ga", 0.5, 0.8333, 0.1618], ["Ga", 0.5, 0.3333, 0.1618], ["Ga", 0.6667, 0.6667, 0.1618], ["Ga", 0.8333, 1.0, 0.1618], ["Ga", 0.6667, 0.1667, 0.1618], ["Ga", 0.8333, 0.5, 0.1618], ["Ga", 0.0, 0.8333, 0.1618], ["Ga", 1.0, 0.3333, 0.1618], ["N", 0.0, 0.5, 0.1751], ["N", 0.1667, 0.8333, 0.1751], ["N", 0.0, 0.0, 0.1751], ["N", 0.1667, 0.3333, 0.1751], ["N", 0.3333, 0.6667, 0.1751], ["N", 0.3333, 0.1667, 0.1751], ["N", 0.5, 0.5, 0.1751], ["N", 0.6667, 0.8333, 0.1751], ["N", 0.5, 0.0, 0.1751], ["N", 0.6667, 0.3333, 0.1751], ["N", 0.8333, 0.6667, 0.1751], ["N", 0.8333, 0.1667, 0.1751], ["Ga", 0.0, 0.5, 0.2158], ["Ga", 0.1667, 0.8333, 0.2158], ["Ga", 0.0, 0.0, 0.2158], ["Ga", 0.1667, 0.3333, 0.2158], ["Ga", 0.3333, 0.6667, 0.2158], ["Ga", 0.3333, 0.1667, 0.2158], ["Ga", 0.5, 0.5, 0.2158], ["Ga", 0.6667, 0.8333, 0.2158], ["Ga", 0.5, 0.0, 0.2158], ["Ga", 0.6667, 0.3333, 0.2158], ["Ga", 0.8333, 0.6667, 0.2158], ["Ga", 0.8333, 0.1667, 0.2158], ["N", 0.1667, 0.6667, 0.2291], ["N", 0.3333, 1.0, 0.2291], ["N", 0.1667, 0.1667, 0.2291], ["N", 0.3333, 0.5, 0.2291], ["N", 0.5, 0.8333, 0.2291], ["N", 0.5, 0.3333, 0.2291], ["N", 0.6667, 0.6667, 0.2291], ["N", 0.8333, 1.0, 0.2291], ["N", 0.6667, 0.1667, 0.2291], ["N", 0.8333, 0.5, 0.2291], ["N", 0.0, 0.8333, 0.2291], ["N", 1.0, 0.3333, 0.2291], ["H", 0.3333, 1.0, 0.2503], ["H", 0.1667, 0.1667, 0.2503], ["H", 0.3333, 0.5, 0.2503], ["H", 0.5, 0.8333, 0.2503], ["H", 0.6667, 0.6667, 0.2503], ["H", 0.6667, 0.1667, 0.2503], ["H", 0.8333, 0.5, 0.2503], ["H", 0.0, 0.8333, 0.2503], ["H", 1.0, 0.3333, 0.2503], ["O", 0.6582, 0.5083, 0.6625], ["O", 0.8577, 0.203, 0.9617], ["Nb", 0.4196, 0.9809, 0.8397], ["O", 0.8392, 0.3922, 0.7521], ["Nb", 0.1358, 0.159, 0.648], ["O", 0.3035, 0.8484, 0.6667], ["Zr", 0.8546, 0.0439, 0.6841], ["O", 0.6029, 0.6216, 0.9187], ["O", 0.8568, 0.8697, 0.9192], ["Nb", 0.8703, 0.3446, 0.9401], ["Nb", 0.6315, 0.0793, 0.8911], ["Nb", 0.8258, 0.5052, 0.6465], ["O", 0.862, 0.8527, 0.7814], ["O", 0.2165, 0.0406, 0.669], ["O", 0.6412, 0.8029, 0.8804], ["O", 0.8647, 0.1994, 0.7119], ["O", 0.7614, 0.6576, 0.7399], ["Nb", 0.4608, 0.1128, 0.7658], ["O", 0.5206, 0.2994, 0.7647], ["O", 0.4349, 0.0741, 0.9104], ["O", 0.5437, 0.4724, 0.9643], ["O", 0.3698, 0.5997, 0.8568], ["O", 0.3673, 0.2372, 0.7101], ["O", 0.7364, 0.3855, 0.9601], ["Zr", 0.9728, 0.1261, 0.8648], ["O", 0.5035, 0.6402, 0.6663], ["O", 0.731, 0.5477, 0.7915], ["O", 0.8776, 0.6297, 0.9202], ["O", 0.502, 0.0378, 0.6216], ["O", 0.0355, 0.0215, 0.6219], ["O", 0.436, 0.9624, 0.9639], ["O", 0.6413, 0.7229, 0.8261], ["O", 0.1337, 0.0135, 0.8062], ["O", 0.3089, 0.1372, 0.6209], ["Nb", 0.3098, 0.4334, 0.8801], ["O", 0.1392, 0.965, 0.9204], ["O", 0.1677, 0.2929, 0.9607], ["Nb", 0.1167, 0.9302, 0.8392], ["O", 0.4974, 0.5397, 0.6193], ["O", 0.3447, 0.3443, 0.6638], ["O", 0.6148, 0.9549, 0.9192], ["O", 0.5915, 0.3731, 0.9104], ["O", 0.0202, 0.8512, 0.7161], ["O", 0.1991, 0.8404, 0.6202], ["Nb", 0.0522, 0.1295, 0.7877], ["O", 0.7403, 0.2469, 0.9113], ["O", 0.6922, 0.3449, 0.6196], ["Zr", 0.1812, 0.0542, 0.7149], ["O", 0.9388, 0.7545, 0.8312], ["O", 0.025, 0.5097, 0.9627], ["O", 0.299, 0.6309, 0.6203], ["O", 0.2016, 0.2872, 0.7878], ["O", 0.2032, 0.3306, 0.6218], ["O", 0.803, 0.651, 0.6217], ["O", 0.0236, 0.4356, 0.9155], ["O", 0.0108, 0.9966, 0.9616], ["O", 0.0688, 0.1132, 0.6916], ["Nb", 0.1377, 0.1523, 0.9352], ["O", 0.306, 0.0146, 0.745], ["O", 0.1266, 0.8216, 0.9634], ["Nb", 0.6802, 0.1721, 0.6438], ["O", 0.6124, 0.0954, 0.7517], ["O", 0.5583, 0.158, 0.8615], ["Nb", 0.676, 0.7013, 0.6456], ["O", 0.2901, 0.261, 0.9061], ["Nb", 0.8109, 0.2125, 0.7461], ["Nb", 0.3124, 0.9658, 0.9389], ["O", 0.9112, 0.1736, 0.7711], ["Nb", 0.3434, 0.5076, 0.6463], ["Nb", 0.5292, 0.7695, 0.8501], ["O", 0.0621, 0.0474, 0.7502], ["O", 0.4395, 0.0674, 0.8036], ["Nb", 0.6716, 0.5116, 0.9359], ["O", 0.6536, 0.8176, 0.9616], ["O", 0.7955, 0.1634, 0.6181], ["Nb", 0.5016, 0.3267, 0.6832], ["O", 0.6841, 0.0488, 0.6691], ["O", 0.7898, 0.3407, 0.6658], ["O", 0.1407, 0.3226, 0.8645], ["O", 0.301, 0.5343, 0.9117], ["O", 0.4448, 0.3992, 0.8646], ["O", 0.6749, 0.822, 0.6194], ["O", 0.3022, 0.0765, 0.8556], ["Zr", 0.4357, 0.2321, 0.8832], ["O", 0.8285, 0.6947, 0.9655], ["O", 0.2303, 0.839, 0.838], ["Zr", 0.1629, 0.6633, 0.6485], ["Nb", 0.8868, 0.8514, 0.7391], ["O", 0.2103, 0.5286, 0.6671], ["Nb", 0.788, 0.7136, 0.8083], ["Zr", 0.7036, 0.4622, 0.7501], ["O", 0.3086, 0.6374, 0.9638], ["Nb", 0.193, 0.5909, 0.9335], ["O", 0.2381, 0.7678, 0.9215], ["O", 0.9893, 0.534, 0.6206], ["O", 0.9663, 0.1132, 0.8241], ["O", 0.0267, 0.9802, 0.8661], ["O", 0.4729, 0.902, 0.8715], ["O", 0.3068, 0.1198, 0.9599], ["Nb", 0.3268, 0.9984, 0.6444], ["O", 0.7968, 0.843, 0.6689], ["O", 0.98, 0.1773, 0.6533], ["O", 0.7758, 0.0906, 0.8702], ["O", 0.6358, 0.3935, 0.7116], ["Nb", 0.6715, 0.8151, 0.9233], ["O", 0.7977, 0.9309, 0.7223], ["O", 0.9808, 0.6277, 0.6673], ["Nb", 0.972, 0.8046, 0.9381], ["O", 0.0133, 0.1504, 0.9109], ["O", 0.5017, 0.1749, 0.6651], ["O", 0.5053, 0.8827, 0.8222]]}, "definitions": "The barrier for holes is the channel's valence edge less the insulator's, and that for electrons is the insulator's conduction edge less the channel's. By our own rule, the glass's valence edge passes over one filled level for every 20 anions, which in oxides usually puts it 0.2 to 0.7 eV under the highest, and with nitrogen can put it further. Its conduction edge passes over up to as many empty levels that are spread over fewer than ten atoms.", "run_times": ["r²SCAN and HSE06 on the channel's crystal (4 atoms): 11 s on 16 vCPUs (Intel Xeon).", "melt, quench and vibrations of the glass with PET-MAD, 6 runs (102 atoms): 2,192 to 2,818 s each on 4 vCPUs (AMD EPYC).", "r²SCAN relaxation of the glass in the DFT code, 6 runs (102 atoms): 332 to 921 s each on 16 vCPUs (AMD EPYC, Intel Xeon).", "levels of the glass in the DFT code, once with HSE06 and twice with dielectric-dependent PBE0, 6 runs (102 atoms): 300 to 539 s each on 16 vCPUs (AMD EPYC).", "melt and quench of the insulator on the channel with PET-MAD, 10 runs (279 atoms): 757 to 2,147 s each on 16 vCPUs (AMD EPYC, Intel Xeon).", "r²SCAN relaxation of the stack in the DFT code, 10 runs (369 atoms): 416 to 906 s each on 16 vCPUs (AMD EPYC, Intel Xeon)."]}